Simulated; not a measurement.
{"formula": "K3InC12O12F18", "space_group": "P-3", "property": "orbital make-up of the electronic states", "method": {"name": "r²SCAN, with Löwdin's projections of the states", "program": "our DFT code", "known_error": "In our tests on 61 crystals, our DFT code and VASP agreed within 0.05 eV on a centre and 1 point on a share nine times in ten, but another choice of orbitals often changes a share by 10 to 60% of itself, and typically moves a centre by 0.1 eV, or by 0.3 for an early metal's d and 0.7 for a metal's p."}, "notes": ["Our DFT code projects the states on free atoms' orbitals, made orthogonal by Löwdin's method, and our own script averages over energy, so counts and shares are approximate.", "A shell's centre is the mean energy of the middle 80% of its filled states, over all its element's atoms, and its marks are the means around their 10% and 90% points. Its count includes its share of the bonds, so a formally empty shell has one too.", "What a shell has below the lowest energy that is counted, as in the 2s bands of N, O and F, is left out, so its count can be short.", "Energies are from the valence-band top, and states are counted down to −12 eV, or −17 for K 3p and In 5s. A shell may have gaps between its marks, so its centre is a mean and needn't be a level. Weight in a distant band can pull a mark far out, and the centre too.", "The shares of the highest filled and the lowest empty state are means over any states that are degenerate with them. Those within 0.3 eV can differ, since a flatter band nearby can outweigh that state.", "The rest of the states lies in shells that aren't named, such as most elements' outer s, or in no orbital, as between the atoms. Most metals' empty p shells aren't projected on, so their neighbours' counts and shares take in part of that weight.", "These states are calculated without spin–orbit coupling, which would split In 5p.", "The remaining notes are on the crystal's structure and ground state.", "The gap in r²SCAN is typically 20 to 30% too narrow, by our tests."], "structure": {"cell": {"a": 10.027, "c": 7.474}, "sites": [["K", "1a", 0, 0, 0], ["K", "2d", "1/3", "2/3", 0.4319], ["In", "1b", 0, 0, 0.5], ["C", "6g", 0.0506, 0.4019, 0.8092], ["C", "6g", 0.0719, 0.3136, 0.6511], ["O", "6g", 0.0357, 0.1768, 0.6925], ["O", "6g", 0.1153, 0.3805, 0.5078], ["F", "6g", 0.0781, 0.3599, 0.9687], ["F", "6g", 0.0964, 0.6268, 0.1887], ["F", "6g", 0.1421, 0.5544, 0.7929]], "relaxed_in": "r²SCAN", "starting_structure": "a calculated one from the Materials Cloud three-dimensional crystals database, as copied in the data set Massive Atomic Diversity"}, "values": {"filled_shells": {"K 3p": {"electrons_per_atom": 6.0, "centre_eV": -11.02, "lower_mark_eV": -11.1, "upper_mark_eV": -10.9}, "In 5s": {"electrons_per_atom": 0.6, "centre_eV": -5.43, "lower_mark_eV": -9.2, "upper_mark_eV": -2.1}, "In 5p": {"electrons_per_atom": 0.8, "centre_eV": -4.54, "lower_mark_eV": -8.1, "upper_mark_eV": -1.1}, "C 2p": {"electrons_per_atom": 1.5, "centre_eV": -6.58, "lower_mark_eV": -9.5, "upper_mark_eV": -2.8}, "O 2p": {"electrons_per_atom": 4.7, "centre_eV": -2.55, "lower_mark_eV": -6.2, "upper_mark_eV": -0.1}, "F 2p": {"electrons_per_atom": 5.1, "centre_eV": -5.18, "lower_mark_eV": -8.7, "upper_mark_eV": -3.5}}, "shares_within_0.3_eV_of_the_valence_band_top_percent": {"O 2p": 83, "F 2p": 6, "C 2p": 6, "the rest": 5}, "shares_within_0.3_eV_of_the_conduction_band_bottom_percent": {"C 2p": 49, "O 2p": 34, "F 2p": 6, "In 5s": 3, "In 5p": 2, "the rest": 7}, "shares_of_the_highest_filled_state_percent": {"O 2p": 79, "C 2p": 8, "F 2p": 8, "the rest": 6}, "shares_of_the_lowest_empty_state_percent": {"C 2p": 51, "O 2p": 33, "F 2p": 6, "In 5p": 4, "the rest": 6}}, "ground_state": {"method": "r²SCAN", "program": "our DFT code", "energy_above_hull_meV_per_atom": 160, "magnetic_order": "none"}, "notes_on_the_results": {"notes": ["The highest energy at which K 3p holds most of the states is −10.94 eV, and the next band begins 1.15 eV above that."]}, "run_times": {"this_property": ["Our DFT code, r²SCAN single point with density of states (46 atoms, 36 k-points, 392-point k-mesh for the density of states): 79 s on 16 vCPUs (AMD EPYC)."]}}